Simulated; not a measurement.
{"formula": "AgZnPO4", "space_group": "P2_1/c", "property": "point defect", "of": {"defect": "Zn vacancy"}, "method": {"name": "HSE06 supercell at one k-point, with the atoms held where r²SCAN left them after a search in PBEsol, and corrected for its size", "program": "VASP 6.6.1, with our DFT code for the band gap and the permittivities, and pydefect 0.10.1 for the correction", "known_error": "This sort of defect wasn't checked systematically, but donors' levels deeper than 0.1 eV were 0.3 eV from measured ones on average, and anion vacancies' 0.5 eV; it binds localised holes less deeply than our study in r²SCAN, by up to 2 eV in the widest gaps."}, "notes": ["Charges from +2 to −2 were calculated, in a supercell of 112 atoms whose images lie 12.5 Å apart. There, at one mean-value k-point, away from Γ, VASP relaxed 43 defect structures with PBEsol, and then, with r²SCAN, the best at each charge that the defect held. A relaxation stops, often at its first step in the second functional, once it is predicted to gain under 4 meV more in the first or 8 meV in the second, and that gain is counted. One that runs out of steps may have up to 50 meV left. The size correction (after Kumagai and Oba) uses a static permittivity of 5.9 to 7.4 by axis.", "At a charge of 0 or above, the vacancy's holes can bond the anions around it in many ways. So further starting structures brought those anions together, or moved one towards the empty site. The most promising new structures, if any, were also relaxed in r²SCAN, and count where it finds them clearly lower. A still lower one isn't ruled out.", "The remaining notes are on the crystal's structure and ground state.", "r²SCAN puts Cu's and Ag's filled d levels too high, so such a compound's gap is typically 0.8 to 1.5 eV too narrow, and can close."], "caution": "Some of these results are doubtful; see the notes after them.", "structure": {"cell": {"a": 5.119, "b": 10.447, "c": 8.871, "beta": 124.08}, "sites": [["Ag", "4e", 0.1705, 0.1058, 0.4843], ["Zn", "4e", 0.3429, 0.6579, 0.5262], ["P", "4e", 0.3853, 0.1059, 0.2066], ["O", "4e", 0.0709, 0.1221, 0.1905], ["O", "4e", 0.3509, 0.671, 0.1155], ["O", "4e", 0.351, 0.1645, 0.0377], ["O", "4e", 0.4771, 0.5371, 0.7237]], "relaxed_in": "r²SCAN", "starting_structure": "a measured one from the Crystallography Open Database"}, "values": {"host_band_gap_eV": 3.59, "stable_charges": [0, -1, -2], "further_charges_may_be_stable": true, "transition_levels": [{"charges": "0/-1", "above_valence_band_eV": null, "below_conduction_band_eV": null}, {"charges": "-1/-2", "above_valence_band_eV": 1.57, "below_conduction_band_eV": 2.02}]}, "ground_state": {"method": "r²SCAN", "program": "our DFT code", "energy_above_hull_meV_per_atom": 0, "magnetic_order": "none"}, "notes_on_the_results": {"notes": ["VASP then ran HSE06 on two of the defect's structures and on the perfect cell, with the atoms held. Those are the states that were stable in r²SCAN or might become so, and the hybrid hasn't tested any other charge. The valence-band top is the perfect cell's highest level, moved by r²SCAN's step from its k-point to the true top, and the gap of 3.6 eV is HSE06's by our DFT code.", "As the Fermi level rises through the gap, the defect's charge goes from 0 to −1, then −2. (0/−1) isn't settled: at a charge of 0, a further hole may well be held like the one before it, but this method can't show by how much. (−1/−2) lies 1.57 eV above the valence-band top and 2.02 eV below the conduction-band bottom. It isn't known whether the defect can turn positive.", "Counting from the valence-band top, the study from r²SCAN's energies, in the same gap, has (0/−1) not settled; (−1/−2) at 2.32 eV. That study's energy at a charge of −1 isn't plain r²SCAN's, whose self-interaction tends to spread a carrier. The trapped hole's energy is taken from its orbital, as calculated in the same structure without that carrier.", "At a charge of −2, its 4 nearest O (at first 1.94 Å away) move by 0.1 to 0.4 Å outwards. At a charge of −1, with one unpaired electron and 46% of the atoms' spin on one Ag, its 4 nearest O (at first 1.94 Å away) move about 0.2 Å outwards.", "With self-interaction taken out, the study in r²SCAN traps a hole 2.32 eV from the valence-band top, at a charge of −1. Methods can differ by half an eV or more on such a carrier, even on one structure.", "HSE06 often makes so wide a gap too narrow, by a few tenths of an eV or, in the widest, by over 2 eV, so levels may lie further from one edge or both than is given, and one just inside the true gap may be missed.", "The remaining notes are on the crystal's structure and ground state.", "An estimate puts this formula's other structure higher. It rests on a stored DFT result in our DFT code's r²SCAN+rVV10, shifted by a fit to the scale of our DFT code's r²SCAN. Only the shift depends on a structure that a learned potential relaxed."]}, "run_times": {"this_property": ["Our DFT code, r²SCAN single point (28 atoms, 36 k-points): 16 s on 4 vCPUs (Intel Xeon Platinum 8488C).", "Our DFT code, HSE06 single point with band energies (28 atoms, 45 k-points, bands at 3 k-points): 7.2 min on 16 vCPUs (Intel Xeon).", "Our DFT code, r²SCAN single point with band energies (28 atoms, 72 k-points, bands at 4 k-points): 6 s on 16 vCPUs (AMD EPYC).", "Our DFT code, r²SCAN DFPT Γ-point phonons, permittivity and Born charges with their ground state (28 atoms, 54 k-points, further k-points of its own for the field's response): 3.5 min on 16 vCPUs (AMD EPYC).", "pydefect, finite-size charge corrections, 45 runs: 1 to 4 s each on 4 vCPUs, summing to 99 s.", "Its runs, timed or not, include those on the perfect crystal, and the semilocal search for the defect's structures."]}}